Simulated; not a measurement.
{"subject": "Diffusion of one Cl adatom on bare GaAs(110)", "series": ["Adatoms on bare GaAs(110), in which the adatom changes", "Cl adatoms on bare faces of compounds and semiconductors, in which the substrate changes"], "substrate": "The cell has Ga₃₀As₃₀ and one adatom, in 11.98 × 11.30 Å at 90°, and is 24.0 Å high. The slab was cut from the bulk crystal, with 5 atomic layers and a bare, relaxed back. The lowest 2 are held. Its lattice constants are r²SCAN+rVV10's. The clean slab was relaxed in each semilocal method, also from one random shake, which found nothing lower by over 0.02 eV.", "method": {"r²SCAN+rVV10": "Plane-wave PAW in the DFT code, with a cutoff of 450 eV (the middle of a smooth one), 2 × 2 k-points shifted off Γ, Gaussian smearing of 0.01 eV extrapolated to zero, and a dipole correction. Spin is collinear, with a free moment. Each site and saddle is converged to 0.03 eV/Å on DFT's own forces, and each saddle's DFT curvature along its path is negative or nearly zero, unless a doubt says otherwise. Forces had an SCF tolerance of 1e-6 eV an atom, which is looser than the default. Each energy had the default, and the program's search for lower electronic states.", "rev-vdW-DF2": "Converged in the same way in the same cell, with a cutoff of 420 eV. Its points began at r²SCAN+rVV10's, and it had no search of its own for other sites or paths.", "PBEsol": "Converged in the same way in the same cell, with a cutoff of 420 eV. Its points began at r²SCAN+rVV10's, and it had no search of its own for other sites or paths.", "HSE06+D3(BJ)": "Single points on r²SCAN+rVV10's structures, at 420 eV, with the search for lower electronic states. D3 has its published weights, under which its coefficients can jump along a path, so the barriers are HSE06's without it. Only each route's highest saddle was repeated.", "search": "The learned potential PET-MAD-S v1.6.0 and then PET-OMAD-S v1.0.0, corrected to this case's 55 r²SCAN+rVV10 points, proposed the structures. From 16 unlike places it found 1 site and traced 2 paths between sites. Exchange with the surface's atoms isn't covered. Every energy here is DFT's, but which sites a saddle joins, and the stability of each point in other directions, rest on that corrected potential. One more round let routes stop at minima beneath the surface that lie above the lowest site, and gave no clearly lower route on the corrected potential.", "left_out": "The energies have no zero-point or thermal part, and no spin–orbit coupling. The cell is neutral, and the surface has no defects but those named."}, "known_errors": ["Against 87 measured barriers on flat faces, mostly of metals, r²SCAN+rVV10's median error is 26% (0.08 eV), more often too high than too low, which misses our mark of 20%. Between cases that share an adatom or a substrate and differ by over 0.1 eV, it has the right order in 169 of 186 pairs, with a mean error of 47% of the mean difference. The measurements have errors too, and those of different laboratories sometimes differ severalfold. Only 9 of them aren't on metals (Ge(001), Si(001), TiO2(110), graphene), and there the median error is 31% (0.09 eV), or 26% in PBEsol.", "Against 26 measured adsorption energies of metal atoms, nearly all on metals, r²SCAN+rVV10's median error is 26% (0.53 eV; always guessing the measured median gives 15%), and it binds too strongly in 21. That misses our mark of 10%.", "A harder search from other starts, begun on another potential, was made for 19 random cases of this sort (4 slower ones, on the less symmetric faces above all, had not ended, and may do worse). It changed 1 of 18 barriers by over 0.03 eV (+0.12 eV), and 3 more had a value in only one of the searches. Rearranged structures are only met by chance, and it met one over 0.1 eV below the usual search's lowest in 4 of those cases. In one its lowest site was 0.1 eV (3%) lower.", "Thicker or wider slabs of this sort weren't tried with an adatom."], "meanings": "An adsorption energy is from the clean slab and the free atom, and is negative where the atom binds. A barrier for hopping is the highest saddle on the lowest route that was found from the adatom's lowest site to a copy of it, less that site's energy. A structure counts as rearranged, and not as a site, if an atom of the slab has left its place, or if the adatom lies over 2 Å below where it would touch the slab from above (by covalent radii).", "doubts": ["Some of these results are doubtful; see the notes after them."], "energies_eV": {"barrier for hopping, in the easiest direction": {"r²SCAN+rVV10": 0.635, "rev-vdW-DF2": 0.561, "PBEsol": 0.571, "HSE06": 0.554}, "barrier for hopping, in any other direction": {"r²SCAN+rVV10": 1.185, "rev-vdW-DF2": 1.154, "PBEsol": 1.062, "HSE06": 0.937}, "adsorption energy": {"r²SCAN+rVV10": -2.604, "rev-vdW-DF2": -2.673, "PBEsol": -2.728, "HSE06+D3(BJ)": -2.371}}, "agreement_between_methods": ["The barrier for hopping spans 0.081 eV among these 4 methods, or 14% of their mean size.", "The adsorption energy spans 0.357 eV among these 4 methods, or 14% of their mean size.", "They agree on the sign of each energy that more than one of them gives."], "rates_per_second": {"about": "At 25, 100, 250 and 400 °C, for crossing one copy of that saddle from the site that its barrier counts from, by transition-state theory with no tunnelling or recrossing. Every method takes r²SCAN+rVV10's prefactors, which treat the adatom alone, on a held slab, as a quantum harmonic oscillator. The prefactors haven't been checked against measurements, and an error of 0.1 eV in a barrier changes a rate 49-fold at 25 °C and 5.6-fold at 400 °C.", "hopping, in the easiest direction": {"prefactor": "3.2e12, 3.2e12, 3.1e12, 3.1e12 (from vibrations of 2.1, 2.4 and 8.9 THz at the site, and 3.5 and 4.3 THz across the saddle)", "r²SCAN+rVV10": "6.0e1, 8.4e3, 2.4e6, 5.4e7", "rev-vdW-DF2": "1.1e3, 8.4e4, 1.2e7, 1.9e8", "PBEsol": "7.2e2, 6.1e4, 9.8e6, 1.6e8", "HSE06": "1.4e3, 1.0e5, 1.4e7, 2.2e8", "fastest_over_slowest": "23, 12, 6, 4"}, "hopping, in any other direction": {"prefactor": "6.3e12, 6.2e12, 6.1e12, 6.0e12 (from vibrations of 2.1, 2.4 and 8.9 THz at the site, and 1.4 and 5.6 THz across the saddle)", "r²SCAN+rVV10": "5.9e-8, 6.1e-4, 2.3e1, 8.1e3", "rev-vdW-DF2": "2.0e-7, 1.6e-3, 4.6e1, 1.4e4", "PBEsol": "7.1e-6, 2.8e-2, 3.6e2, 6.8e4", "HSE06": "9.2e-4, 1.4e0, 5.7e3, 5.8e5", "fastest_over_slowest": "1.6e4, 2.2e3, 2.4e2, 72"}}, "routes_in_r²SCAN+rVV10": {"barrier for hopping, in the easiest direction": "The route runs along the [1-10] chains. On the corrected potential the route has 1 move, of 4.0 Å, and advances by (4.0, 0.0) Å.", "barrier for hopping, in any other direction": "The route runs across the [1-10] chains. On the corrected potential the route has 1 move, of 5.7 Å, and advances by (0.0, -5.7) Å."}, "sites_and_saddles_in_r²SCAN+rVV10": {"lowest site": {"nearest_neighbours_A": "1 Ga at 2.20", "height_over_the_clean_slab's_outermost_atom_A": 1.45, "most_displaced_atom_of_the_slab": "Ga, by 0.50 Å", "adatom's_Bader_charge_e": -0.63, "adatom's_Hirshfeld_moment_muB": 0.02, "cell's_moment_muB": 1.0, "highest_filled_and_lowest_empty_level_at_the_sampled_k_points_from_the_vacuum_eV": {"HSE06+D3(BJ)": [-6.12, -5.96]}, "atoms_around_the_adatom_A": "Cl 0.00 0.00 0.00; Ga 0.00 1.38 -1.71; As 0.00 -0.11 -3.67; As -2.00 -2.81 -1.45; As 2.01 -2.81 -1.45; As -1.98 2.84 -1.48; As 1.98 2.84 -1.48"}, "saddle of the hop in the easiest direction": {"energy_over_the_lowest_site_eV": 0.635, "nearest_neighbours_A": "2 Ga at 2.75, 1 As at 3.14", "height_over_the_clean_slab's_outermost_atom_A": 0.88, "most_displaced_atom_of_the_slab": "Ga, by 0.31 Å", "adatom's_Bader_charge_e": -0.63, "adatom's_Hirshfeld_moment_muB": 0.13, "cell's_moment_muB": 1.0, "highest_filled_and_lowest_empty_level_at_the_sampled_k_points_from_the_vacuum_eV": {"r²SCAN+rVV10": [-5.71, -5.27], "HSE06+D3(BJ)": [-5.88, -5.12]}, "adatom's_rough_share_of_the_motion_along_the_path": 0.66, "atoms_around_the_adatom_A": "Cl 0.00 0.00 0.00; Ga -1.80 1.58 -1.35; Ga 1.80 1.58 -1.35; As 0.00 -2.93 -1.11; As 0.00 3.14 -0.93; Ga 0.00 -1.53 -3.15; As -1.98 -0.10 -3.11; As 1.98 -0.10 -3.11"}, "saddle of the hop in another direction": {"energy_over_the_lowest_site_eV": 1.185, "nearest_neighbours_A": "1 As at 2.50", "height_over_the_clean_slab's_outermost_atom_A": 2.17, "most_displaced_atom_of_the_slab": "As, by 0.19 Å", "adatom's_Bader_charge_e": -0.51, "adatom's_Hirshfeld_moment_muB": 0.31, "cell's_moment_muB": 1.0, "highest_filled_and_lowest_empty_level_at_the_sampled_k_points_from_the_vacuum_eV": {"r²SCAN+rVV10": [-5.58, -4.8], "HSE06+D3(BJ)": [-5.77, -4.57]}, "adatom's_rough_share_of_the_motion_along_the_path": 0.87, "atoms_around_the_adatom_A": "Cl 0.00 0.00 0.00; As -0.96 0.16 -2.30; Ga 1.11 -0.95 -2.79; As 3.05 0.32 -2.14; Ga -3.06 -0.93 -2.85; Ga -0.99 1.57 -4.36"}}, "clean_surface": {"band_edges_on_a_Γ_centred_2x2_mesh_from_the_vacuum_eV": {"r²SCAN+rVV10": [-5.17, -4.16], "HSE06+D3(BJ)": [-5.33, -4.0]}, "the_same_at_the_k_points_of_the_adatom's_runs,_which_can_miss_the_edges": {"r²SCAN+rVV10": [-5.54, -3.85], "HSE06+D3(BJ)": [-5.7, -3.67]}}, "free_atom": {"moment_muB": {"r²SCAN+rVV10": 1.0, "rev-vdW-DF2": 1.0, "PBEsol": 1.0, "HSE06+D3(BJ)": 1.0}}, "notes_on_the_results": {"doubts": ["For the lowest site, the program warned in HSE06+D3(BJ) that the gap may close between the k-points."]}, "run_times": ["r²SCAN+rVV10 relaxation of a clean slab (60 atoms): 88 s on 16 vCPUs (AMD EPYC).", "search for sites and paths on the learned potential PET-MAD-S v1.6.0 (61 atoms): 109 s on 8 vCPUs (AMD EPYC).", "r²SCAN+rVV10 single points that steer the search in the DFT code, 11 runs (61 atoms): 10 to 13 s each on one H100.", "search for sites and paths on the learned potential PET-OMAD-S v1.0.0, corrected to the DFT points so far, 7 runs (61 atoms): 92 to 313 s each on 8 vCPUs (AMD EPYC, Intel Xeon).", "r²SCAN+rVV10 points that settle a minimum, and its search for lower states, in the DFT code (61 atoms): 33 s on one H100.", "r²SCAN+rVV10 points that settle a saddle, and its search for lower states, in the DFT code, 4 runs (61 atoms): 39 to 167 s each on one H100.", "r²SCAN+rVV10 single point of a clean slab, with the search for lower states, in the DFT code (60 atoms): 107 s on 16 vCPUs (AMD EPYC).", "r²SCAN+rVV10 states of a free atom in the DFT code (1 atoms): 175 s on 8 vCPUs (AMD EPYC).", "r²SCAN+rVV10 single point of a clean slab, for its band edges, in the DFT code (60 atoms): 7 s on one H200.", "r²SCAN+rVV10 single points for the adatom's vibrations in the DFT code, 3 runs (61 atoms): 23 to 33 s each on one H100.", "rev-vdW-DF2 relaxation of a clean slab, 2 runs (60 atoms): 38 to 86 s each on 16 vCPUs (AMD EPYC, Intel Xeon).", "rev-vdW-DF2 single point of a clean slab, with the search for lower states, in the DFT code (60 atoms): 60 s on 16 vCPUs (AMD EPYC).", "rev-vdW-DF2 states of a free atom in the DFT code (1 atoms): 169 s on 8 vCPUs (AMD EPYC 9755).", "rev-vdW-DF2 points that settle a minimum, and its search for lower states, in the DFT code (61 atoms): 27 s on one H100.", "rev-vdW-DF2 points that settle a saddle, and its search for lower states, in the DFT code, 2 runs (61 atoms): 29 to 44 s each on one H100.", "PBEsol relaxation of a clean slab, 2 runs (60 atoms): 19 to 67 s each on 16 vCPUs (AMD EPYC, Intel Xeon).", "PBEsol single point of a clean slab, with the search for lower states, in the DFT code (60 atoms): 86 s on 16 vCPUs (Intel Xeon).", "PBEsol states of a free atom in the DFT code (1 atoms): 29 s on 8 vCPUs (AMD EPYC).", "PBEsol points that settle a minimum, and its search for lower states, in the DFT code (61 atoms): 22 s on one H100.", "PBEsol points that settle a saddle, and its search for lower states, in the DFT code, 2 runs (61 atoms): 31 to 35 s each on one H100.", "HSE06+D3(BJ) single point of a clean slab, with the search for lower states, in the DFT code (60 atoms): 33 s on one H200.", "HSE06+D3(BJ) states of a free atom in the DFT code (1 atoms): 88 s on 8 vCPUs (AMD EPYC 9755).", "HSE06+D3(BJ) single point of a clean slab, for its band edges, in the DFT code (60 atoms): 12 s on one H200.", "HSE06+D3(BJ) single points, with the search for lower states, in the DFT code (61 atoms): 128 s on one H100."]}